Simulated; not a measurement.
{"formula": "K3Tl3SrI8", "space_group": "R-3m", "property": "Bader charges", "method": {"name": "r²SCAN+rVV10, with Bader's analysis of the density", "program": "our DFT code", "known_error": "In our tests on over 100 crystals, our DFT code's and VASP's mean charges of an element differed by 0.01 e in the median, and by about 0.3 e at most, in perchlorates, where our DFT code's match a calculation with all the electrons."}, "notes": ["A Bader charge is not an oxidation state: in a salt it's usually smaller, and in an alloy it also counts how the atoms share the space.", "Our own script averages the atoms' charges, and gives any maximum of the density on a bond between two like atoms of a non-metal or metalloid to those atoms.", "The values leave out spin–orbit coupling.", "The remaining notes are on the crystal's structure and ground state.", "Without spin–orbit coupling, the gap in r²SCAN+rVV10 of a halide of Tl or Pb is typically about 10% too narrow.", "With spin–orbit coupling a gap in r²SCAN+rVV10 is usually too narrow, so it needn't be nearer the real one than the gap without."], "structure": {"cell": {"a": 9.821, "c": 24.326}, "sites": [["K", "9d", 0.5, 0, 0.5], ["Tl", "9e", 0.5, 0, 0], ["Sr", "3a", 0, 0, 0], ["I", "6c", 0, 0, 0.2494], ["I", "18h", 0.1575, 0.8425, 0.0787]], "relaxed_in": "r²SCAN+rVV10", "starting_structure": "a calculated one from the Alexandria database"}, "values": {"mean_charges_e": {"K": 0.83, "Tl": 0.6, "Sr": 1.54, "I": -0.73}, "mean_basin_volumes_Å3": {"K": 22.9, "Tl": 34.1, "Sr": 20.6, "I": 56.7}}, "ground_state": {"method": "r²SCAN+rVV10", "program": "our DFT code", "energy_above_hull_meV_per_atom": 23, "magnetic_order": "none"}, "notes_on_the_results": {"notes": ["The basins leave out 5% of the cell, where the density is under 0.001 electrons per bohr³."]}, "run_times": {"this_property": ["Our DFT code, r²SCAN+rVV10 single point with Bader charges (15 atoms, 4×4×4 k-mesh): 84 s on 4 vCPUs (Intel Xeon)."]}}